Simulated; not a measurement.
{"formula": "K2TlNpBr6", "space_group": "P2_1/c", "property": "effective masses", "method": {"name": "r²SCAN+rVV10 without spin–orbit coupling or phonons, as the bare bands' conductivity masses, averaged over each edge's carriers at 300 K", "program": "The DFT code and BoltzTraP2 26.3.1"}, "notes": ["A carrier's mass is the harmonic mean over directions.", "The distance to the next band is the least at one k-point, among the states within 0.1 eV of the edge.", "A density-of-states mass is that of one band with both spins which would hold as many carriers.", "Spin–orbit coupling splits a degenerate valence top, and can make the holes' density-of-states mass lighter.", "The moments are held in their order, which a real crystal may have lost at 300 K. Another order, even of nearly the same energy, can halve or double a heavy mass.", "Values are capped at 50 mₑ. A heavier mass is only rough, and the interpolation's noise can make it far too light.", "In reality an actinide's 5f bands are much changed by spin–orbit coupling and by correlation, which are left out, so the figures for any edge that is made of them are only a rough guide.", "Coordinates of k are in the reciprocal axes of the conventional cell.", "The remaining notes are on the crystal's structure and ground state.", "A partly filled 5f shell has several states in r²SCAN, and a calculation can end in one that is up to 0.1 eV per atom above the lowest, with another gap and another ranking of the magnetic orders.", "The ground state's moments on neptunium are the spins alone, without the orbital moments that spin–orbit coupling brings. The real moments on neptunium, and their order, may be quite different, or they may vanish.", "r²SCAN puts the filled 5f levels of neptunium too high and the empty ones too low, so the real gap may be much wider than r²SCAN's, as it was by 1.5 to 2 eV in our tests of three dioxides.", "With spin–orbit coupling a gap in r²SCAN+rVV10 is usually too narrow, so it needn't be nearer the real one than the gap without.", "r²SCAN+rVV10 can choose the wrong magnetic order, or give one to a crystal that really has none."], "caution": "Some of these results are doubtful; see the notes after them.", "values": {"electron_mass_mₑ": "over 50", "electron_masses_by_direction_mₑ": {"along b": "over 50", "at 6° from a": "over 50", "at 6° from the normal to the ab plane": "over 50"}, "electron_density_of_states_mass_mₑ": 15, "effective_density_of_conduction_states_at_300_K_per_cm3": 1.5e+21, "conduction_bottom_at": "zone-boundary point k = (0.5, 0.5, −0.5)", "distance_to_the_next_conduction_band_of_its_spin_eV": 0.0, "distance_to_the_conduction_bottom_of_the_other_spin_eV": 0.76, "hole_mass_mₑ": 18, "hole_masses_by_direction_mₑ": {"at 2° from a": 10, "along b": 16, "at 2° from the normal to the ab plane": "over 50"}, "hole_density_of_states_mass_mₑ": 7.5, "effective_density_of_valence_states_at_300_K_per_cm3": 5.2e+20, "valence_top_at": "zone-boundary point k = (0, 0.5, 0.5)", "distance_to_the_next_valence_band_of_its_spin_eV": 0.0, "distance_to_the_valence_top_of_the_other_spin_eV": 1.57}, "structure": {"cell": {"a": 7.56, "b": 8.553, "c": 12.988, "beta": 121.71}, "sites": [["K", "4e", 0.1998, 0.0991, 0.7443], ["Tl", "2a", 0, 0, 0], ["Np", "2d", 0.5, 0, 0.5], ["Br", "4e", 0.1249, 0.1678, 0.4375], ["Br", "4e", 0.2724, 0.7078, 0.4214], ["Br", "4e", 0.4183, 0.0677, 0.261]], "relaxed_in": "r²SCAN+rVV10", "starting_structure": "a calculated one from the Alexandria database"}, "ground_state": {"method": "r²SCAN+rVV10", "program": "dft", "energy_above_hull_meV_per_atom": 50, "magnetic_order": "ferromagnetic", "kind_of_order_is_decided_in_this_method": false}, "notes_on_the_results": {"notes": ["Electrons, whose edge lies at the zone-boundary point k = (0.5, 0.5, −0.5): 82 mₑ along b, 110 at 6° from a and 360 at 6° from the normal to the ab plane, with a harmonic mean of 130. Their density-of-states mass, that of one band with both spins which would hold as many carriers as all their valleys do, is 15.2 mₑ. Two bands of one spin meet at the edge, to within 5 meV. The other spin's edge lies about 0.76 eV higher.", "Holes, whose edge lies at the zone-boundary point k = (0, 0.5, 0.5): 10.2 mₑ at 2° from a, 16.5 along b and 96 at 2° from the normal to the ab plane, with a harmonic mean of 17.8. Their density-of-states mass, that of one band with both spins which would hold as many carriers as all their valleys do, is 7.50 mₑ. Two bands of one spin meet at the edge, to within 5 meV. The other spin's edge lies about 1.57 eV lower.", "HSE06 puts the conduction bottom at zone-boundary point k = (0.5, 0, 0), so the electrons' masses may differ from these.", "The gap of these bands, 1.87 eV, is well under HSE06's, 3.63, so their edges may be other states than the real ones, or have other shapes.", "The remaining notes are on the crystal's structure and ground state.", "The magnetic order is undecided, since the lowest states are too close to rank with confidence. The spins lie 7.6 Å or more apart and hardly couple, so they would be paramagnetic at all but the lowest temperatures."], "on_the_method": {"known_error": "We have no test on magnets or on bands as narrow as its electrons' and holes', whose masses depend strongly on the functional, and whose real carriers often hop as small polarons."}}, "run_times": {"this_property": ["r²SCAN+rVV10 single point with band energies, 4 runs (20 atoms, 64 k-points, spin-polarised): from 5.9 min (bands at 89 k-points) to 21 min (bands at 320 k-points) on 16 vCPUs (Intel Xeon), summing to 58 min.", "BoltzTraP2, band interpolation and Boltzmann transport (20 atoms, 14 bands, 77 irreducible k-points): 4 s on 4 vCPUs (Intel Xeon).", "Together these used 15 vCPU-hours."]}}